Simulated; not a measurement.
{"formula": "Sc3Ir4Sn", "space_group": "R-3m", "property": "electric field gradients and quadrupole couplings", "method": {"name": "r²SCAN", "program": "our DFT code", "known_error": "In our tests on 74 crystals, none a known magnet or with a U, 83 quadrupole couplings lay typically 10% from the measured ones, but small ones can be far off, and in four salts with nearly degenerate d orbitals Fe's Mössbauer splittings were mostly 1.6 to 3 times too large."}, "notes": ["The gradients are for atoms at rest. Vzz is the tensor's principal value of largest size. A coupling is the size of eQVzz/h, for the isotope's tabulated quadrupole moment Q (Stone, IAEA, INDC(NDS)-0833, 2021). A site's number counts its element's sites in the structure's order. The gradients are calculated with harder PAW data than usual, which can change the gradients at elements other than Ir by about a tenth.", "Spin–orbit coupling is left out, which can move the gradients at and beside Ir and Sn. In our tests it moved some heavy elements' by next to nothing, and Bi's in Bi₂Se₃ by over half.", "The gradients are those of the magnetic state, whose order, uneven filling of the orbitals or slight distortion can give a site a gradient or an asymmetry that the structure's symmetry forbids. Where it makes a site's atoms differ, the largest is given. An NQR line leaves out the hyperfine field of that order, which would split it."], "caution": "Some of these results are doubtful; see the notes after them.", "values": {"sites": {"Sc1": {"Vzz_1e21_V_per_m2": -0.45, "asymmetry": 0.0, "isotope": "45Sc", "quadrupole_coupling_size_MHz": 2.41, "highest_NQR_line_MHz": 0.516}, "Sc2": {"Vzz_1e21_V_per_m2": 0.38, "asymmetry": 0.0, "isotope": "45Sc", "quadrupole_coupling_size_MHz": 2.0, "highest_NQR_line_MHz": 0.429}, "Sn": {"Vzz_1e21_V_per_m2": 1.3, "asymmetry": 0.0}}}, "structure": {"cell": {"a": 4.541, "c": 22.371}, "sites": [["Sc", "3a", 0, 0, 0], ["Sc", "6c", 0, 0, 0.2491], ["Ir", "6c", 0, 0, 0.1233], ["Ir", "6c", 0, 0, 0.3742], ["Sn", "3b", 0, 0, 0.5]], "relaxed_in": "r²SCAN", "starting_structure": "a calculated one from the Alexandria database"}, "ground_state": {"method": "r²SCAN", "program": "our DFT code", "energy_above_hull_meV_per_atom": 51, "magnetic_order": "ferromagnetic"}, "notes_on_the_results": {"notes": ["By Löwdin's projections, Ir1's d orbitals hold 8.19 electrons, and dxy + dx²−y² − (dxz + dyz)/2 − dz² is 0.00, with z along the axis of Vzz; Ir2's d orbitals hold 8.11 electrons, and dxy + dx²−y² − (dxz + dyz)/2 − dz² is +0.01, with z along the axis of Vzz. These counts move charge from anions to cations, so they compare only between sites with like neighbours, and to about 0.03 electron. A positive imbalance makes Vzz more positive, but uneven p orbitals, which aren't counted, often outweigh it.", "The gradient at Ir1 and Ir2 is less sure than the known error says. In our repeats of gradients over 0.3 × 10²¹ V/m² that passed our other checks, our DFT code's and VASP's sizes differed by over a quarter at 17 of 48 sites of Ni and 12 of 44 of Ir, against 4% of all others.", "At Sc1, Sc2 and Sn, a coarser mesh of k-points may change the gradient by up to a quarter, or by 0.04 × 10²¹ V/m² where it is small.", "The remaining notes are on the crystal's structure and ground state.", "DFT often gives a metal weak moments that the real one lacks, so this one's may not be real.", "Spin–orbit coupling takes the ground state's density of states at the Fermi level from 0.39 to 0.48 per eV per atom."]}, "run_times": {"this_property": ["Our DFT code, r²SCAN single point with electric field gradients, 2 runs (8 atoms, spin-polarised, 800 eV cutoff): 88 s (1,372 k-points) and 3.1 min (2,916 k-points) on 16 vCPUs (AMD EPYC).", "Our DFT code, r²SCAN single point (8 atoms, 864 k-points, spin-polarised): 23 s on 16 vCPUs (AMD EPYC).", "Together these used 79 vCPU-minutes."]}}